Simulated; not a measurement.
{"formula": "Ba5Al2As6", "space_group": "Pbam", "property": "spin–orbit splittings at the band edges", "method": {"name": "r²SCAN with spin–orbit coupling", "program": "dft", "known_error": "In our tests on 11 semiconductors with no atom heavier than tellurium, r²SCAN's split-off energies were typically 5% under the measured ones (in Carrier and Wei, arXiv:cond-mat/0403409), while its gaps are usually too narrow, and its spin splittings have had only one test against measurement (Sakano et al., arXiv:1205.3005)."}, "notes": ["The bands, and so the gap, were made self-consistent with spin–orbit coupling, with no atom moved.", "The crystal has an inversion, which with time reversal keeps every level twofold, so no band's spins are split.", "Coordinates of k are in the reciprocal axes of the conventional cell."], "caution": "The crystal's structure or ground state is in some doubt; see the notes after the results.", "structure": {"cell": {"a": 12.706, "b": 14.295, "c": 4.393}, "sites": [["Ba", "2a", 0, 0, 0], ["Ba", "4g", 0.0866, 0.2559, 0], ["Ba", "4g", 0.1746, 0.5084, 0], ["Al", "4h", 0.1766, 0.7046, 0.5], ["As", "4g", 0.1608, 0.7996, 0], ["As", "4h", 0.0021, 0.412, 0.5], ["As", "4h", 0.1648, 0.102, 0.5]], "relaxed_in": "r²SCAN+rVV10", "starting_structure": "a calculated one from the Alexandria database"}, "values": {"r²SCAN_gap_without_the_coupling_eV": 0.38, "r²SCAN_gap_with_the_coupling_eV": 0.36, "valence_top_at": "near k = (0, 0.42, 0)", "conduction_bottom_at": "near k = (0, 0.42, 0)", "valence_spin_splitting_meV": 0, "valence_spin_splitting_coefficient_α_eV_Å": 0, "conduction_spin_splitting_meV": 0, "conduction_spin_splitting_coefficient_α_eV_Å": 0}, "ground_state": {"method": "r²SCAN+rVV10", "program": "dft", "energy_above_hull_meV_per_atom": 66, "magnetic_order": "none"}, "notes_on_the_results": {"notes": ["Without the coupling, neither edge is a threefold level that lies clear of the other bands, so no split-off energy is given.", "The remaining notes are on the crystal's structure and ground state.", "In r²SCAN+rVV10, a gap as narrow as this crystal's is often half the real one, or less."]}, "run_times": {"this_property": ["r²SCAN single point (26 atoms, 12 k-points): 37 s on 4 vCPUs (Intel Xeon).", "r²SCAN single point (26 atoms, 60 k-points): 20 s on 16 vCPUs (Intel Xeon).", "r²SCAN single point with band energies, 3 runs (26 atoms, 32 k-points): from 9 s (bands at 7 k-points) to 68 s (bands at 70 k-points) on 16 vCPUs, summing to 87 s.", "r²SCAN+SOC single point with band energies (26 atoms, 20 k-points, with a search for the band edges over many further k-points): 49 s on 16 vCPUs (Intel Xeon).", "Together these used 44 vCPU-minutes."]}}